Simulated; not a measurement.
{"formula": "BiMgSc2O6", "space_group": "R3", "property": "relaxed structure and formation energy", "method": {"name": "r²SCAN", "program": "dft", "known_error": "On oxides and halides in our tests, it missed measured formation enthalpies by 0.07 eV per atom and volumes by 1% on average. Its competing phases and elements may have used any of our builds. Put on one zero, their energies agreed within 0.13 meV per atom in nine of ten, but about one magnetic run in fifty ended in another state."}, "notes": ["A learned potential took the relaxation's first steps, and DFT finished it. No distortion of lower symmetry was looked for, except any that an order of spins or orbitals brings, so the crystal may be unstable against one.", "The values with spin–orbit coupling rest on a further run, with no atom moved and the spins started along c. All the others leave it out. In our tests on four compounds of Pb, formation energies lay 0.12 eV per atom below measured enthalpies on average without the coupling, and 0.03 below with it.", "The hull is built from a list of measured and predicted phases of these elements, in the same method. Most of those were relaxed by a learned potential and then loosely by DFT, which in a few left the potential's cell as it was.", "In our tests the cohesive energies of 22 transition metals missed by 0.4 eV per atom on average, and a compound carries its elements' errors in proportion.", "Without spin–orbit coupling, which lowers free atoms of Tl, Pb, Bi and Po, the cohesive energy is too high.", "A label such as Sc1 counts that element's sites, in the structure's order.", "Our list of phases has no other structure of this formula, so none was compared.", "Its gap is called direct or indirect in the zone of the magnetic cell, which is twice as large as the crystal's primitive cell and folds its bands.", "r²SCAN can choose the wrong magnetic order, or give one to a crystal that really has none."], "caution": "Some of these results are doubtful; see the notes after them.", "values": {"formation_energy_eV_per_atom": -2.758, "energy_above_hull_meV_per_atom": 98, "cohesive_energy_eV_per_atom": 5.67, "band_gap_eV": 0.52, "gap_is_direct": false, "least_direct_gap_eV": 0.61, "density_g_per_cm3": 5.68, "volume_Å3_per_atom": 12.26, "magnetic_order": "antiferromagnetic", "kind_of_order_is_decided_in_this_method": true, "net_moment_μB_per_formula_unit": 0.0, "formation_energy_with_spin_orbit_eV_per_atom": -2.71, "band_gap_with_spin_orbit_eV": 0.53, "dimensions_of_bonding": 3, "is_polar": true, "nearest_neighbours_Å": {"Sc–O": 2.07, "Mg–O": 2.11, "Bi–O": 2.21}, "neighbours": {"Bi": "6 O (3 at 2.21 and 3 at 2.31 Å) [BiO₆ octahedron, angles 76 to 108°]", "Mg": "6 O (3 at 2.11 and 3 at 2.19 Å) [MgO₆ octahedron, angles 77 to 105°]", "Sc1": "6 O (3 at 2.07 and 3 at 2.20 Å) [ScO₆ octahedron, angles 76 to 103°]", "Sc2": "6 O (3 at 2.07 and 3 at 2.18 Å) [ScO₆ octahedron, angles 82 to 101°]", "O1": "2 Sc at 2.07 and 2.18 Å, 1 Mg at 2.11 Å and 1 Bi at 2.31 Å", "O2": "2 Sc at 2.07 and 2.20 Å, 1 Mg at 2.19 Å and 1 Bi at 2.21 Å"}, "shortest_distances_of_other_pairs_Å": {"Bi–Sc": 3.06, "Mg–Sc": 3.07, "Sc–Sc": 3.89, "Bi–Mg": 3.9}, "lowest_mixture_of_other_formulas": [{"formula": "Sc2O3", "space_group": "Ia-3", "share_of_atoms": 0.5, "formation_energy_eV_per_atom": -3.857, "structure_is_from": "the Materials Project"}, {"formula": "Bi2Mg4O9", "space_group": "P-3c1", "share_of_atoms": 0.25, "formation_energy_eV_per_atom": -2.036, "structure_is_from": "Alexandria"}, {"formula": "Bi4O7", "space_group": "P-1", "share_of_atoms": 0.183, "formation_energy_eV_per_atom": -1.197, "structure_is_from": "the Materials Project"}, {"formula": "MgO", "space_group": "Fm-3m", "share_of_atoms": 0.067, "formation_energy_eV_per_atom": -2.973, "structure_is_from": "the Materials Project"}], "energy_above_that_mixture_meV_per_atom": 98}, "structure": {"cell": {"a": 5.435, "c": 14.383}, "sites": [["Bi", "3a", 0, 0, 0], ["Mg", "3a", 0, 0, 0.4944], ["Sc", "3a", 0, 0, 0.2809], ["Sc", "3a", 0, 0, 0.7875], ["O", "9b", 0.008, 0.7019, 0.8868], ["O", "9b", 0.0313, 0.395, 0.055]], "relaxed_in": "r²SCAN", "before_relaxation": {"source": "a calculated one from the Alexandria database", "space_group": "R3", "cell": {"a": 5.485, "c": 14.565}, "sites": [["Bi", "3a", 0, 0, 0], ["Mg", "3a", 0, 0, 0.4954], ["Sc", "3a", 0, 0, 0.2819], ["Sc", "3a", 0, 0, 0.7881], ["O", "9b", 0.0096, 0.7019, 0.8873], ["O", "9b", 0.0308, 0.3957, 0.0561]]}}, "notes_on_the_results": {"notes": ["Through its 6 O, Bi shares a face with 1 Sc, edges with 3 Sc, and corners with 6 Mg and 3 Sc. Through its 6 O, Mg shares a face with 1 Sc, edges with 3 Sc, and corners with 6 Bi and 3 Sc. Through its 6 O, Sc1 shares a face with 1 Mg, edges with 3 Bi, and corners with 3 Mg and 6 Sc (Sc–O–Sc 133 to 140°). Through its 6 O, Sc2 shares a face with 1 Bi, edges with 3 Mg, and corners with 3 Bi and 6 Sc (Sc–O–Sc 133 to 140°).", "The formation energy is relative to rhombohedral Bi, hcp Mg, hcp Sc (ferromagnetic in r²SCAN, unlike the real metal; the moments lower that metal by about 40 meV per Sc atom) and O₂ molecules.", "Spin–orbit coupling changes the gap by at most a third, and on average narrows the direct gaps by under a third of the least one, so the bands are taken not to be inverted by it.", "Where a spin is spread over several atoms, as here, the gap in r²SCAN was typically about half of HSE06's in our tests.", "By the formula's charges, its Bi has a partly filled s shell, so in the real crystal those ions may split into two valences, and have no moments. In our tests the lowest forms of BaBiO₃, SrBiO₃ and BiO₂ had two Bi sites and no moments."]}, "run_times": {"relaxation_and_ground_state": ["The learned potential PET-MAD, first guess at the structure, which DFT may not use (10 atoms): 14 s on 4 vCPUs (AMD EPYC).", "r²SCAN single point, 3 runs (10 atoms): from 11 s (6×6×6 k-mesh, light settings) to 16 s (6×6×6 k-mesh, spin-polarised, light settings) on 4 vCPUs (AMD EPYC), summing to 39 s.", "r²SCAN single point, 8 runs (spin-polarised): from 12 s (20 atoms, 108 k-points, light settings) to 31 s (20 atoms, 400 k-points) on 16 vCPUs (AMD EPYC), summing to 2.7 min.", "r²SCAN relaxation (10 atoms, 7×7×7 k-mesh, spin-polarised, 7 steps): 17 s on 16 vCPUs (AMD EPYC).", "r²SCAN single point with band energies, 4 runs (20 atoms, spin-polarised): from 12 s (50 k-points, bands at 13 k-points) to 41 s (400 k-points, bands at 100 k-points) on 16 vCPUs (AMD EPYC), summing to 1.9 min.", "r²SCAN+SOC single point with band energies, 2 runs (20 atoms, 50 k-points): 21 s (with a search for the band edges over many further k-points) and 24 s (bands at 13 k-points) on 16 vCPUs (AMD EPYC).", "Together these used 94 vCPU-minutes."]}}